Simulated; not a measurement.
{"material": "amorphous SiO₂/largely crystalline HfO₂ with an oxide layer of 50% Tb and 50% Zr", "family": "dipole layers between amorphous silica and largely crystalline hafnia", "design": {"dopant": "Zr", "codopant": "Tb", "share": 50}, "added_cations_1e14_per_cm2": {"Tb": 3.63, "Zr": 3.63}, "method": "Learned potentials made this structure. NEP89 quenched the two films, and PET-MAD relaxed them, and then, with every mass set to 25 u, melted the middle of the stack at 5000 K, held it at 3200 K for 4.5 ps, cooled it to 1400 K in 9 ps and then to 100 K, and relaxed it. r²SCAN in our DFT code at 500 eV (PAW, Γ point, dipole correction) then relaxed it for up to 12 steps, towards 0.12 eV/Å. Atoms tagged 0 stayed where the potentials put them, and those tagged 2 moved as one body. The undoped stacks' and crystalline oxides' values were calculated beforehand in our DFT code, with the same PAW files. A threshold shift is the vacuum step of a blank, which is the same stack with a layer of HfO₂, less this stack's. The learned potential is poor for open 4f shells, so it melted Y in place of Tb, and only the DFT relaxation tells the two apart. There Tb is trivalent, with its 4f electrons held in the core, so their levels are left out of the gap.", "check_against_measurements": "This method missed its check: for six elements, differences between mean shifts were 0.32 V off, where 0.25 was allowed and predicting no change gives 0.44. That supports a large change's direction, and not its size. The other quantities are unchecked. No measured shift was compared for Tb. No measured shift was compared for Zr.", "limits": "There is no silicon channel, gate metal or fixed charge, and the layer was put at the interface by hand. The potentials have no explicit long-range electrostatics. PET-MAD's energies favour large dipoles more than r²SCAN's do, so it probably exaggerates differences between layers. The slab's free faces can set its gap. The melt's height is fixed by an assumed volume for each oxide, which the added thickness mostly repeats.", "note": "This is one small glass. Its step scatters from glass to glass by 0.6 to 1.2 V, depending on the layer, so only the mean of many is a prediction. A state's shares are as our DFT code divides it among the atoms, and another division would give other shares.", "caution": "Some of these results are doubtful; see the notes after them.", "zero_of_the_shifts": "The blank only adds HfO₂ to HfO₂, which should shift nothing, yet its vacuum step lies 0.26 ± 0.05 V from that of the stack with no layer, for an unknown cause. So the zero of these shifts is unsure by about that much, and those from the blank were mostly more negative than the measured ones.", "threshold_shift_of_all_cells_V": {"mean": -0.348, "standard_error": 0.06, "cells": 125, "mean_from_the_stack_with_no_layer": -0.085}, "r2SCAN": {"vacuum_step_hafnia_less_silica_eV": -1.503, "slab_gap_eV": 4.057, "highest_filled_state_shares": {"Si": 0.0, "O": 0.95, "Hf": 0.04, "Zr": 0.01, "Tb": 0.0}, "lowest_empty_state_shares": {"Si": 0.0, "O": 0.37, "Hf": 0.17, "Zr": 0.43, "Tb": 0.03}, "threshold_shift_V": -0.579, "largest_force_left_eV_per_angstrom": 0.673, "dopants": {"Tb": {"effective_coordination_number": 5.25, "oxygen_bond_angstrom": 2.309, "share_of_its_oxygens_on_Si": 0.56, "share_of_its_oxygens_on_Hf": 0.33}, "Zr": {"effective_coordination_number": 4.89, "oxygen_bond_angstrom": 2.074, "share_of_its_oxygens_on_Si": 0.28, "share_of_its_oxygens_on_Hf": 0.56}}, "Si_O_Si_bridges": 41, "oxygens_on_one_Si": 14, "O_O_bonds": 0}, "structure_from_the_learned_potentials": {"cell_angstrom": [10.5, 10.5, 29.0], "elements": "Si Si Si O O Si O Si O O O O O Si O Si O Si O O O Si O O Si O O O O O Si Si Si O Si Si O Si O O O O Si O Si O O O O O Si Si O O O Si Si O O O Si O O Si O O O O O O O O Hf O O O Hf O O O O O O O O O O O Hf Hf O O O O Hf O Hf Hf Hf Hf Hf O O O O Hf O Hf O Hf Hf O O O O Hf O O Hf O Hf Hf Hf O O Hf Hf O Hf Hf O O O O Hf O O O O O O O O O Zr Zr O O O O Tb Zr Zr O O O Tb O O O O O O Tb O Tb", "tags": "1000001001111010101000100000111111001100000110100011111111101111011010001222122122122221111112211121212112121222112111222112211122122121112212211111111111111111111111", "positions_angstrom": [[9.019, 7.085, 14.109], [4.351, 6.326, 8.707], [2.448, 8.462, 7.858], [2.838, 4.144, 6.018], [7.627, 9.33, 5.16], [5.653, 1.527, 7.607], [4.859, 0.989, 8.894], [7.677, 0.293, 5.855], [6.146, 0.677, 6.288], [5.678, 4.77, 16.315], [0.126, 3.853, 12.835], [3.9, 6.265, 10.262], [9.073, 8.476, 14.933], [7.079, 5.138, 5.96], [0.54, 0.003, 11.071], [1.261, 4.443, 6.268], [2.542, 4.085, 10.073], [0.442, 7.311, 6.209], [3.061, 0.328, 10.63], [1.574, 8.473, 6.475], [0.241, 3.421, 5.467], [9.214, 2.897, 5.783], [8.725, 4.617, 11.308], [8.537, 1.519, 5.124], [8.112, 7.9, 5.79], [5.745, 7.101, 8.548], [7.882, 7.853, 7.411], [10.353, 6.924, 7.659], [0.176, 3.162, 10.152], [2.172, 1.884, 8.69], [0.066, 7.618, 9.132], [9.637, 10.225, 10.335], [8.968, 6.216, 11.037], [10.39, 6.508, 10.308], [7.291, 6.694, 8.4], [4.309, 4.074, 6.696], [7.718, 6.224, 14.607], [1.974, 0.231, 11.828], [3.362, 9.729, 8.206], [4.557, 2.524, 7.009], [8.149, 4.062, 5.399], [8.451, 0.153, 7.272], [8.473, 1.536, 8.141], [9.607, 8.89, 9.429], [3.28, 0.658, 9.083], [7.405, 5.312, 7.552], [1.526, 8.269, 9.174], [3.285, 7.091, 7.772], [7.002, 2.208, 8.211], [9.685, 7.836, 5.356], [2.876, 9.351, 14.267], [9.816, 3.371, 11.506], [7.878, 6.636, 9.908], [4.947, 4.059, 11.247], [8.883, 2.125, 11.987], [7.95, 0.772, 12.314], [4.664, 1.114, 15.127], [9.173, 1.037, 9.492], [4.255, 10.268, 14.342], [4.376, 4.826, 8.131], [3.568, 4.872, 11.072], [8.949, 7.023, 12.466], [0.592, 2.994, 15.283], [1.471, 3.361, 9.144], [0.984, 4.418, 7.887], [3.584, 1.297, 16.316], [3.193, 7.836, 14.761], [9.368, 2.627, 7.381], [8.498, 10.022, 11.459], [7.318, 6.586, 5.226], [1.026, 5.926, 5.63], [5.529, 4.662, 5.771], [1.324, 9.968, 19.798], [3.821, 6.436, 22.054], [6.308, 1.19, 23.813], [3.821, 9.936, 22.055], [6.526, 9.946, 19.73], [6.35, 6.437, 21.856], [1.103, 6.432, 21.877], [5.154, 1.237, 20.141], [6.307, 4.688, 23.81], [3.509, 1.182, 23.874], [5.087, 9.958, 18.304], [8.748, 8.184, 23.876], [1.063, 4.683, 23.833], [6.308, 8.193, 23.806], [9.077, 2.929, 22.061], [2.584, 9.902, 18.157], [9.157, 8.239, 18.668], [3.853, 8.311, 18.589], [5.173, 8.143, 20.183], [7.88, 9.813, 18.086], [8.601, 4.388, 16.514], [6.35, 9.943, 21.852], [2.36, 6.434, 23.456], [9.2, 0.889, 16.444], [1.366, 6.389, 19.678], [9.03, 1.133, 18.526], [10.195, 1.181, 22.356], [7.87, 10.067, 15.603], [7.601, 9.934, 23.441], [1.677, 9.864, 15.24], [1.104, 9.934, 21.875], [7.653, 1.136, 20.002], [5.24, 4.752, 20.186], [2.359, 2.932, 23.456], [7.472, 2.581, 18.011], [10.192, 4.681, 22.359], [7.699, 8.156, 20.033], [7.601, 6.434, 23.443], [2.36, 9.934, 23.457], [9.077, 9.932, 22.059], [10.448, 8.162, 20.214], [4.832, 3.013, 18.197], [6.352, 2.932, 21.853], [1.236, 2.876, 19.685], [2.489, 1.167, 20.089], [10.43, 1.15, 20.176], [7.6, 2.931, 23.442], [3.508, 8.184, 23.873], [4.939, 4.686, 22.337], [6.32, 2.946, 19.71], [6.46, 6.409, 19.744], [1.105, 2.928, 21.874], [3.823, 2.935, 22.057], [9.2, 4.76, 18.421], [3.768, 1.169, 18.432], [2.445, 4.645, 19.298], [4.938, 8.187, 22.335], [4.94, 1.186, 22.336], [5.156, 6.614, 18.053], [1.064, 8.185, 23.833], [8.747, 4.681, 23.874], [0.018, 4.753, 20.171], [10.193, 8.184, 22.358], [2.048, 2.274, 17.951], [10.411, 9.919, 18.291], [7.857, 6.651, 17.967], [1.064, 1.185, 23.833], [8.75, 1.18, 23.875], [2.013, 1.55, 12.751], [9.078, 6.433, 22.064], [3.507, 4.685, 23.871], [2.472, 8.15, 20.045], [6.822, 3.129, 16.162], [3.836, 4.845, 17.669], [6.512, 8.524, 15.98], [7.715, 3.296, 14.358], [2.81, 4.864, 16.017], [6.205, 1.076, 15.79], [2.35, 3.372, 13.758], [9.601, 4.077, 14.66], [6.689, 6.65, 16.285], [6.459, 1.214, 11.978], [10.403, 6.489, 18.183], [2.585, 6.82, 17.852], [6.146, 3.132, 12.625], [4.682, 2.523, 14.259], [10.097, 2.94, 18.391], [2.887, 4.993, 12.534], [10.295, 6.119, 14.647], [8.073, 0.354, 13.865], [2.342, 9.423, 12.729], [1.071, 1.046, 16.328], [7.689, 4.689, 19.696], [1.744, 6.756, 15.763]]}, "structure_after_r2SCAN": {"cell_angstrom": [10.5, 10.5, 29.0], "elements": "Si Si Si O O Si O Si O O O O O Si O Si O Si O O O Si O O Si O O O O O Si Si Si O Si Si O Si O O O O Si O Si O O O O O Si Si O O O Si Si O O O Si O O Si O O O O O O O O Hf O O O Hf O O O O O O O O O O O Hf Hf O O O O Hf O Hf Hf Hf Hf Hf O O O O Hf O Hf O Hf Hf O O O O Hf O O Hf O Hf Hf Hf O O Hf Hf O Hf Hf O O O O Hf O O O O O O O O O Zr Zr O O O O Tb Zr Zr O O O Tb O O O O O O Tb O Tb", "tags": "1000001001111010101000100000111111001100000110100011111111101111011010001222122122122221111112211121212112121222112111222112211122122121112212211111111111111111111111", "positions_angstrom": [[8.79, 7.107, 13.993], [4.351, 6.326, 8.707], [2.448, 8.462, 7.858], [2.838, 4.144, 6.018], [7.627, 9.33, 5.16], [5.653, 1.527, 7.607], [4.853, 0.987, 8.894], [7.677, 0.293, 5.855], [6.146, 0.677, 6.288], [5.359, 4.82, 15.877], [0.151, 3.712, 12.594], [3.784, 6.349, 10.228], [8.913, 8.544, 14.763], [7.079, 5.138, 5.96], [0.524, -0.197, 11.096], [1.261, 4.443, 6.268], [2.372, 4.132, 10.152], [0.442, 7.311, 6.209], [2.99, 0.404, 10.647], [1.574, 8.473, 6.475], [0.241, 3.421, 5.467], [9.214, 2.897, 5.783], [8.672, 4.592, 11.22], [8.537, 1.519, 5.124], [8.112, 7.9, 5.79], [5.745, 7.101, 8.548], [7.882, 7.853, 7.411], [10.353, 6.924, 7.659], [0.073, 3.095, 9.967], [2.206, 1.917, 8.671], [0.1, 7.573, 9.122], [9.656, 10.137, 10.259], [8.96, 6.202, 10.984], [10.404, 6.455, 10.288], [7.291, 6.694, 8.4], [4.309, 4.074, 6.696], [7.347, 6.439, 14.331], [1.976, 0.003, 11.843], [3.362, 9.729, 8.206], [4.557, 2.524, 7.009], [8.149, 4.062, 5.399], [8.451, 0.153, 7.272], [8.473, 1.536, 8.141], [9.618, 8.824, 9.347], [3.274, 0.665, 9.084], [7.405, 5.312, 7.552], [1.548, 8.248, 9.186], [3.285, 7.091, 7.772], [7.002, 2.208, 8.211], [9.685, 7.836, 5.356], [3.284, 9.06, 13.96], [9.753, 3.316, 11.322], [7.864, 6.632, 9.89], [4.681, 4.183, 11.285], [8.75, 2.097, 11.725], [7.759, 0.739, 11.927], [4.586, 1.157, 14.711], [9.243, 0.975, 9.434], [4.38, 10.266, 13.926], [4.376, 4.826, 8.131], [3.341, 5.04, 11.111], [8.858, 7.068, 12.344], [0.526, 2.861, 14.957], [1.442, 3.355, 9.108], [0.984, 4.418, 7.887], [3.291, 1.325, 15.685], [3.937, 7.584, 14.454], [9.368, 2.627, 7.381], [8.448, 9.932, 11.289], [7.318, 6.586, 5.226], [1.026, 5.926, 5.63], [5.529, 4.662, 5.771], [0.855, 10.038, 19.177], [3.352, 6.528, 21.426], [5.84, 1.282, 23.185], [3.352, 10.028, 21.428], [6.104, 10.062, 19.114], [5.882, 6.529, 21.228], [0.635, 6.524, 21.249], [4.734, 1.303, 19.55], [5.839, 4.78, 23.182], [3.04, 1.275, 23.246], [4.631, 10.02, 17.711], [8.279, 8.276, 23.248], [0.594, 4.775, 23.205], [5.84, 8.285, 23.178], [8.609, 3.022, 21.434], [2.134, 9.996, 17.549], [8.685, 8.286, 18.009], [3.355, 8.378, 17.982], [4.702, 8.231, 19.56], [7.5, 9.99, 17.509], [8.37, 4.432, 16.003], [5.881, 10.036, 21.224], [1.891, 6.526, 22.829], [8.994, 1.076, 15.91], [0.862, 6.465, 19.046], [8.68, 1.284, 17.949], [9.727, 1.273, 21.729], [7.639, 10.182, 15.254], [7.132, 10.027, 22.813], [2.016, 9.112, 15.009], [0.636, 10.027, 21.248], [7.218, 1.261, 19.384], [4.726, 4.879, 19.483], [1.891, 3.024, 22.828], [7.149, 2.854, 17.504], [9.724, 4.773, 21.731], [7.249, 8.283, 19.411], [7.132, 6.526, 22.816], [1.891, 10.026, 22.829], [8.609, 10.024, 21.432], [9.974, 8.252, 19.582], [4.362, 3.031, 17.674], [5.884, 3.025, 21.226], [0.846, 2.938, 19.065], [2.088, 1.234, 19.548], [10.005, 1.196, 19.568], [7.132, 3.023, 22.815], [3.039, 8.276, 23.245], [4.47, 4.778, 21.709], [5.9, 3.054, 19.12], [6.018, 6.543, 19.084], [0.636, 3.02, 21.246], [3.355, 3.027, 21.43], [8.688, 4.848, 17.939], [3.357, 1.212, 17.895], [1.968, 4.683, 18.677], [4.47, 8.28, 21.707], [4.472, 1.278, 21.709], [4.64, 6.758, 17.432], [0.595, 8.277, 23.206], [8.278, 4.773, 23.246], [-0.433, 4.869, 19.606], [9.725, 8.276, 21.731], [1.533, 2.093, 17.35], [10.008, 9.943, 17.642], [7.255, 6.721, 17.372], [0.596, 1.277, 23.206], [8.282, 1.272, 23.247], [1.889, 1.096, 13.046], [8.609, 6.525, 21.436], [3.038, 4.777, 23.244], [1.999, 8.218, 19.418], [6.574, 3.306, 15.591], [3.523, 4.892, 17.239], [6.23, 8.795, 15.545], [7.651, 3.373, 13.885], [2.594, 4.758, 15.514], [6.015, 1.205, 15.536], [2.355, 3.281, 13.64], [9.559, 3.979, 14.413], [5.869, 6.932, 15.541], [6.364, 1.248, 11.36], [9.863, 6.547, 17.65], [2.09, 6.869, 17.184], [6.308, 3.218, 12.079], [4.719, 2.555, 13.837], [9.694, 3.084, 17.899], [2.625, 5.228, 12.561], [10.064, 6.099, 14.425], [7.683, 0.42, 13.489], [2.528, 9.087, 12.483], [0.942, 0.709, 15.668], [7.215, 4.817, 19.266], [1.789, 6.732, 14.943]]}, "notes_on_the_results": {"known_limit": "Where our DFT code holds a lanthanide's 4f shell in the core, it uses pslibrary's PAW files with an added f projector. That projector was set by agreement with VASP, so a repeat in VASP isn't wholly independent. "}, "run_times": ["melt and quench of 2 cells with the learned potential PET-MAD, 64 runs (166 atoms): 2,493 to 5,575 s each on 4 vCPUs (AMD EPYC, Intel Xeon).", "r²SCAN relaxation in our DFT code, 127 runs (166 atoms): 112 to 939 s each on 16 vCPUs (AMD EPYC, Intel Xeon).", "HSE06 single point in our DFT code, 4 runs (166 atoms): 434 to 899 s each on 16 vCPUs (AMD EPYC, Intel Xeon)."]}